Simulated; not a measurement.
{"formula": "YMnSi", "space_group": "P4/nmm", "property": "optical response and colour of a metal", "method": {"name": "r²SCAN", "program": "dft", "known_error": "In our tests on 21 metals, its reflectance near 633 nm missed the measured one by 4 percentage points in the median, but by 19 to 28 in copper, TiN and AuAl₂, and in an earlier test by 38 in VN."}, "notes": ["The spectrum is that of independent particles, without local fields or spin–orbit coupling. The free electrons' damping isn't calculated, but taken as 0.1 eV. The transitions between bands are smeared by 0.1 eV, and their lifetimes, which would smooth peaks and dips, are left out.", "A reflectance is a flat surface's at normal incidence, and the colour is that of its mirror reflection in daylight. They and ε are means over polarisations. The film is free-standing and has that mean ε, and the sunlight is AM1.5G. The sphere is far smaller than the wavelength, and a value for a range is a mean over photon energy.", "These are the figures of the magnetic order that is given, and can change much with that order. The plasma energy and colour can be far off if the moments are false.", "The lowest plasmon is taken as the first energy at which ε₁ rises through zero with an ε₂ under 2, or under 5 if that zero is sharp. The strongest peak of energy loss can lie far higher. Over 8 eV ε₁ often grazes zero, so the plasmon can be many eV wide, and another zero could have counted. Its energy hasn't been tested against measurement.", "The remaining notes are on the crystal's structure and ground state.", "r²SCAN can give a metal moments that are too large, or that the real one lacks, and can choose the wrong order.", "r²SCAN's large moments on Mn made several metals' volumes over 5% too large in our tests."], "structure": {"origin_choice": 2, "cell": {"a": 4.025, "c": 7.155}, "sites": [["Y", "2c", 0.25, 0.25, 0.3459], ["Mn", "2a", 0.75, 0.25, 0], ["Si", "2c", 0.25, 0.25, 0.78]], "relaxed_in": "r²SCAN", "starting_structure": "a calculated one from the Materials Project"}, "values": {"unscreened_plasma_energy_of_free_electrons_eV": 1.09, "least_unscreened_plasma_energy_over_polarisations_eV": 0.99, "polarisation_of_plasmon_and_onset": "along c", "lowest_plasmon_eV": 15.48, "interband_onset_eV": null, "reflectance_percent": {"450 nm": 46, "550 nm": 47, "633 nm": 51, "650 nm": 50}, "permittivity_at_633_nm": {"ε1": 5.2, "ε2": 20}, "interband_ε2": {"0.5 eV": 26, "0.75 eV": 23, "1 eV": 26, "1.25 eV": 24, "1.5 eV": 19, "2 eV": 20, "3 eV": 11, "5 eV": 8.9}, "colour_CIELAB": {"L*": 75, "a*": 1, "b*": 4, "C*": 4}, "sunlight_absorbed_by_an_opaque_piece_percent": 51, "daylight_through_a_10_nm_film_percent": 27, "width_of_hyperbolic_range_eV": 0.0, "absorption_of_a_small_sphere_in_water_um2_per_um3": {"400 to 700 nm": 15, "700 to 1350 nm": 4.4}, "mean_interband_ε2_from_800_to_2500_nm": 23}, "ground_state": {"method": "r²SCAN", "program": "dft", "energy_above_hull_meV_per_atom": 0, "magnetic_order": "antiferromagnetic"}, "notes_on_the_results": {"notes": ["The free electrons' plasma energy is 1.09 eV (1.0 across c and 1.3 along c). The plasmon is given for light polarised along c, where the crystal conducts best. That polarisation's ε₁ first rises through zero at 0.12 eV, but with an ε₂ of 78 that is too damped to count as a plasmon. The lowest zero that is sharp, or has little loss, is the plasmon at 15.48 eV.", "Up to 8 eV, the mean ε₂ of the transitions between bands has a local peak of 26 at 1.0 eV. For light polarised along c, the ε₂ of the transitions between bands is already over 1 at 0.3 eV, the lowest energy that is looked at, so no onset is given. A clear window, in which it stays under 1 just above the plasmon, is looked for only where the plasmon lies under 5 eV.", "At 633 nm, depending on the polarisation, it reflects 53% across c and 45% along c, a contrast of 8 points.", "The absorption of a small sphere of it in water has no strong, clear peak between 0.5 and 5 eV, but rises to 46 μm² per μm³ by 5 eV. The sphere's plasmon needs ε₁ near −3.5 and a small ε₂.", "From 5.37 eV to 5.69 eV, ε₁ is negative for one polarisation and positive for another, and that is the widest of several such stretches. But to count as hyperbolic it has to be larger in size than ε₂ in both, and no such range is 0.05 eV wide. Within that stretch it comes nearest at 5.48 eV, where ε is −1.1 + 9.2i across c and 0.66 + 7.8i along c."]}, "run_times": {"this_property": ["r²SCAN single point with independent-particle optics (6 atoms, 720 k-points, 55 empty bands, spin-polarised): 38 min on 4 vCPUs (AMD EPYC)."]}}